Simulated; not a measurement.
{"subject": "A step of wet etching: the Sn–O bond of Sn(OH)₃–OSn(OH)₂CH₃, attacked in water by H₂O₂, keeping its O–O bond, with 3 further water molecules", "context": "The cluster is a free molecule that stands for one site of a tin-oxo resist, with no lattice to hold it. A metal starts with at most four neighbours here, fewer than it has in many solids, and so may react far more easily than its film. Its levels include its uptake of water, which is taken to be fast, so they aren't like for like with a nonmetal's. It can take up only the case's own few waters, which it shares with any second metal, so it may still have too few. The etchant is met in peroxide baths. Clusters and etchants are crossed systematically, so this needn't be a workable etch, and one step's rate isn't a film's etch rate.", "cluster_smiles": "[CH3][Sn]([OH])([OH])[O:2][Sn:1]([OH])([OH])[OH]", "etchant_smiles": "[OH:3]O", "numbered_atoms": "1 is the centre, 2 leaves it, and 3 or an atom like it attacks. Protons on N, O, S and halogens are free to move, so the names are of the starting forms.", "total_charge": 0, "method": {"search": "A learned potential (OrbMol-v2), with a correction for the solvent that we fitted to DFT, searched at random for the complexes, intermediates and saddles, with protons passing directly or by way of the other molecules. It kept only paths on which the named etchant breaks the named bond, though a water may bind the centre too, and which leave the cluster's other bonds whole. So an attack by another of the molecules, on another bond or on a capping group may be faster. It also left out structures with a further bridge to a metal, which can be much lower. Most of that search ran on a quicker network that we taught to copy the potential, which then refined the lowest. A second search tried more of the waters on each metal, and other ways of sharing them and their protons, at the minima and saddles of the likelier paths, and a third did so again at those that then seemed to decide the barrier. DFT converged those that seemed clearly lower, and ωB97M-V chose among them. B3LYP-D4 binds each of a metal's ligands about 10 kJ/mol more weakly than ωB97M-V. That, and its liking for H₃O⁺, were then allowed for in choosing those forms, the paths and the side wells. All structures are closed shells, so no path by way of radicals, or of the solid's own electrons and holes, was searched.", "structures_and_vibrations": "B3LYP-D4 in PySCF, in a C-PCM continuum of water with SMD's radii (but at least 2 Å for metals), then converged the lowest candidates, followed each saddle downhill to both its ends by relaxations in short steps, and gave the vibrations, by differences of its forces. Its basis is def2-SVP on H to F, and def2-TZVP on heavier atoms without the main groups' f functions, with diffuse functions on N, chalcogens and halogens. Every structure, vibration and energy here is from DFT or beyond. ", "energies": "Final energies are single points by PySCF, in the def2-TZVPD basis with density fitting, in SMD's continuum of water at 25 °C, with SMD18's radii for Br and I and at least 2 Å for each metal. Elements past Kr have def2's scalar-relativistic core potentials, and there is no other relativity, no spin–orbit coupling and no counterpoise correction. The second continuum is C-PCM, with 1.2 times the van der Waals radii (1.32 Å for H, and at least 2.4 Å for metals) and no surface tensions. The values in a vacuum are on the same structures. There most ions with two or more negative charges don't bind their last electrons, which only the basis holds in. CCSD(T) is a composite estimate of its basis limit in a vacuum, with ωB97M-V's solvation energy added: Hartree–Fock in quadruple zeta, MP2's correlation extrapolated from triple and quadruple zeta (both by PySCF), and Psi4's DLPNO-CCSD(T) less its local MP2 in triple zeta, with its normal cut-offs, but for a tight one on pairs and looser ones on triples. The bases are jun-cc-pV(n+d)Z for H, B to F and Al to Cl, cc-pwCVnZ for the d block, and aug-cc-pwCVnZ less its highest diffuse shell for the heavier p block, with core potentials from Cu on. The d block's outer cores and the heavier p block's d shells are correlated, and other cores are frozen. On 14 small reactions of ours, the local approximation was 0.014 eV (0.6% of their mean size) from canonical CCSD(T) on average, and at most 0.04 eV (3%), and bound every complex a little too weakly.", "charges_and_bond_orders": "Charges, Wiberg's bond orders (both in intrinsic atomic orbitals) and frontier levels are ωB97M-V's in SMD. Atoms are numbered by their lines in that point's own structure, and angles are in degrees.", "free_energies": "A free energy adds to each method's energy the zero-point and thermal terms of a rigid rotor and harmonic oscillator, with Grimme's free-rotor entropy for soft modes, at 1 mol/L. Each state is the lowest arrangement that was found for it, with no symmetry number or entropy of conformers, so values are for one bond. Changes of conformer and of hydrogen bonds, the moves of protons away from an intermediate's centre or within the reactants' and products' complexes, and a metal's uptake of water are all taken to be fast.", "barriers_and_rates": "The barrier is the largest rise in free energy along the path, from the separate reactants, their complex, or any intermediate that is reached before that rise's top. B3LYP-D4, with estimated thermal terms, judges which minima off the path are so reached. But where such a minimum seemed deep enough to raise the barrier, and its way in lay within about 30 kJ/mol of that top, ωB97M-V at 25 °C settles it for all methods. Every method's barrier is along the path that is lowest by ωB97M-V, which needn't be its own lowest. Rates are Eyring's, with no tunnelling or recrossing. The continuum is that of pure water at 25 °C at every temperature, which is a rough stand-in for a hot or concentrated bath, and its own entropy is counted in the energy. Bringing molecules together costs a gas's entropy here, so a barrier from the separate reactants probably grows too fast with temperature, by roughly 15 kJ/mol in 100 K, and these rates give no reliable activation energy."}, "known_errors": "These calculations missed their check against measurements, in every method. On 31 measured rates of molecules in water, ωB97M-V's barriers are 13 kJ/mol (17%) off on average, which is over a hundredfold in rate. It orders 49 of 53 clearly different pairs of molecules' rates rightly, but its differences are about as far off as the measured ones are large. Against 19 etch rates of Si, Ge and their compounds, each taken as one site's barrier, it's 27 kJ/mol (30%) off, and orders only 16 of 21 clear pairs rightly, so it doesn't predict selectivities. Its 22 activation energies are 30 kJ/mol (51%) too low on average. No molecule tested an oxidation, fluoride's attack on Si, or any bond of Si or Ge but Si–O, and nothing tested HfO₂, ZrO₂, a low-k film or any III–V compound but AlN. For metals, ωB97M-V's barriers are 15 kJ/mol (29%) too low on average for eight exchanges on dissolved Al and Ga. Against nine etch rates of metals' oxides they are 44 (54%) too low, and order only 8 of 14 clear pairs rightly. In our own tests, three new searches in place of the one, with an earlier and less thorough way of following them up, moved 102 barriers by 4 kJ/mol (6%) on average, 13 of them by over 10, and by at most 26. Converging and vibrating the structures again in a triple-zeta basis on every atom moved 21 smaller cases' barriers by 1.2 kJ/mol (1.4%) on average, and by at most 4. The forces leave out the grid's response. Adding it, on a finer grid, moved 34 structures' free energies by 0.3 kJ/mol on average (0.4% of a typical barrier), and by at most 3.", "separate_reactants": {"about": "The zero of every level is the cluster alone at 1 mol/L, and the etchant together with its waters at 1 mol/L, each in the continuum. Its metal has taken up no more water there, so the other levels include any that it then binds.", "cluster": {"centre": "Sn6", "centre's_charge": 2.01, "centre's_neighbours": [{"atoms": "Sn6–O5", "group": "O(Sn), which leaves", "length_ang": 1.967, "bond_order": 0.71, "charge": -1.04, "hydrogen_bonds_accepted": 0}, {"atoms": "Sn6–O7", "group": "OH", "length_ang": 1.985, "bond_order": 0.7, "charge": -0.94, "hydrogen_bonds_accepted": 0, "angle_from_the_leaving_atom": 109}, {"atoms": "Sn6–O8", "group": "OH", "length_ang": 1.983, "bond_order": 0.7, "charge": -0.92, "hydrogen_bonds_accepted": 0, "angle_from_the_leaving_atom": 112}, {"atoms": "Sn6–O9", "group": "OH", "length_ang": 1.981, "bond_order": 0.7, "charge": -0.92, "hydrogen_bonds_accepted": 0, "angle_from_the_leaving_atom": 113}], "highest_filled_eV": -10.834, "lowest_empty_eV": -0.258}, "etchant_with_its_waters": {"molecules": "H₂O₂ + 3 H₂O", "highest_filled_eV": -10.452}}, "mechanism": "binding first: the metal takes a new group, beside its waters or in place of one, and the bond breaks afterwards", "lowest_path_found": [{"point": "the reactants' complex", "molecules": "Sn₂CH₁₄O₉ + H₂O₂", "free_energy_at_25_C_kJ_per_mol": {"ωB97M-V": -52.5, "PBE0-D3(BJ)": -41.5, "r²SCAN-D4": -67.4, "LC-ωPBE-D3(BJ)": -46.8, "ωB97M-V in C-PCM": -56.7}, "energy_without_thermal_terms_by_ωB97M-V_kJ_per_mol": -133.0, "centre": "Sn6", "centre's_charge": 1.95, "centre's_neighbours": [{"atoms": "Sn6–O5", "group": "OH(Sn), which leaves", "length_ang": 2.205, "bond_order": 0.34, "charge": -0.84, "hydrogen_bonds_accepted": 0}, {"atoms": "Sn6–O7", "group": "OH₂", "length_ang": 2.237, "bond_order": 0.32, "charge": -0.73, "hydrogen_bonds_accepted": 0, "angle_from_the_leaving_atom": 83}, {"atoms": "Sn6–O8", "group": "OH", "length_ang": 2.065, "bond_order": 0.52, "charge": -0.89, "hydrogen_bonds_accepted": 1, "angle_from_the_leaving_atom": 88}, {"atoms": "Sn6–O9", "group": "OH", "length_ang": 2.051, "bond_order": 0.54, "charge": -0.9, "hydrogen_bonds_accepted": 1, "angle_from_the_leaving_atom": 82}, {"atoms": "Sn6–O13", "group": "OH", "length_ang": 2.03, "bond_order": 0.6, "charge": -0.97, "hydrogen_bonds_accepted": 0, "angle_from_the_leaving_atom": 172}, {"atoms": "Sn6–O14", "group": "OH", "length_ang": 2.036, "bond_order": 0.59, "charge": -0.97, "hydrogen_bonds_accepted": 0, "angle_from_the_leaving_atom": 90}]}, {"point": "saddle 1", "what": "Between the two ends of its descents, Sn6–O11 forms.", "unstable_mode_per_cm": "72i", "that_mode_mostly_changes": ["Sn6–O11"], "free_energy_at_25_C_kJ_per_mol": {"ωB97M-V": -25.1, "PBE0-D3(BJ)": -7.3, "r²SCAN-D4": -35.4, "LC-ωPBE-D3(BJ)": -16.3, "ωB97M-V in C-PCM": -33.3}, "energy_without_thermal_terms_by_ωB97M-V_kJ_per_mol": -103.3, "centre": "Sn6", "centre's_charge": 1.95, "centre's_neighbours": [{"atoms": "Sn6–O5", "group": "OH(Sn), which leaves", "length_ang": 2.138, "bond_order": 0.4, "charge": -0.85, "hydrogen_bonds_accepted": 0}, {"atoms": "Sn6–O7", "group": "OH", "length_ang": 2.012, "bond_order": 0.62, "charge": -0.96, "hydrogen_bonds_accepted": 0, "angle_from_the_leaving_atom": 95}, {"atoms": "Sn6–O8", "group": "OH", "length_ang": 2.043, "bond_order": 0.56, "charge": -0.9, "hydrogen_bonds_accepted": 1, "angle_from_the_leaving_atom": 82}, {"atoms": "Sn6–O9", "group": "OH", "length_ang": 2.004, "bond_order": 0.66, "charge": -0.96, "hydrogen_bonds_accepted": 0, "angle_from_the_leaving_atom": 89}, {"atoms": "Sn6–O11", "group": "OH(O)", "length_ang": 3.204, "bond_order": 0.05, "charge": -0.45, "hydrogen_bonds_accepted": 0, "angle_from_the_leaving_atom": 77}, {"atoms": "Sn6–O13", "group": "OH", "length_ang": 2.03, "bond_order": 0.61, "charge": -0.96, "hydrogen_bonds_accepted": 0, "angle_from_the_leaving_atom": 166}]}, {"point": "intermediate 1", "what": "an intermediate with the bond whole, and a new group other than water on the metal", "molecules": "Sn₂CH₁₆O₁₁", "free_energy_at_25_C_kJ_per_mol": {"ωB97M-V": -46.8, "PBE0-D3(BJ)": -28.6, "r²SCAN-D4": -61.3, "LC-ωPBE-D3(BJ)": -39.6, "ωB97M-V in C-PCM": -57.1}, "energy_without_thermal_terms_by_ωB97M-V_kJ_per_mol": -118.8, "centre": "Sn6", "centre's_charge": 1.94, "centre's_neighbours": [{"atoms": "Sn6–O5", "group": "OH(Sn), which leaves", "length_ang": 2.139, "bond_order": 0.4, "charge": -0.85, "hydrogen_bonds_accepted": 0}, {"atoms": "Sn6–O7", "group": "OH", "length_ang": 2.052, "bond_order": 0.53, "charge": -0.89, "hydrogen_bonds_accepted": 1, "angle_from_the_leaving_atom": 86}, {"atoms": "Sn6–O8", "group": "OH", "length_ang": 2.059, "bond_order": 0.53, "charge": -0.92, "hydrogen_bonds_accepted": 1, "angle_from_the_leaving_atom": 84}, {"atoms": "Sn6–O9", "group": "OH", "length_ang": 2.033, "bond_order": 0.6, "charge": -0.97, "hydrogen_bonds_accepted": 0, "angle_from_the_leaving_atom": 171}, {"atoms": "Sn6–O11", "group": "OH(O)", "length_ang": 2.358, "bond_order": 0.24, "charge": -0.41, "hydrogen_bonds_accepted": 0, "angle_from_the_leaving_atom": 84}, {"atoms": "Sn6–O13", "group": "OH", "length_ang": 2.026, "bond_order": 0.6, "charge": -0.97, "hydrogen_bonds_accepted": 0, "angle_from_the_leaving_atom": 92}], "imaginary_modes_counted_as_real_per_cm": ["30i"]}, {"point": "saddle 2", "what": "Between the two ends of its descents, H30 moves from O11 to O14.", "unstable_mode_per_cm": "366i", "that_mode_mostly_changes": ["O11–H30", "O14–H30"], "free_energy_at_25_C_kJ_per_mol": {"ωB97M-V": -46.9, "PBE0-D3(BJ)": -31.9, "r²SCAN-D4": -67.8, "LC-ωPBE-D3(BJ)": -42.7, "ωB97M-V in C-PCM": -56.1}, "energy_without_thermal_terms_by_ωB97M-V_kJ_per_mol": -107.5, "note": "By ωB97M-V, with the thermal terms, it lies under a neighbouring minimum, and so is no barrier from that side.", "centre": "Sn6", "centre's_charge": 1.93, "centre's_neighbours": [{"atoms": "Sn6–O5", "group": "OH(Sn), which leaves", "length_ang": 2.16, "bond_order": 0.38, "charge": -0.86, "hydrogen_bonds_accepted": 0}, {"atoms": "Sn6–O7", "group": "OH", "length_ang": 2.031, "bond_order": 0.59, "charge": -0.97, "hydrogen_bonds_accepted": 0, "angle_from_the_leaving_atom": 90}, {"atoms": "Sn6–O8", "group": "OH", "length_ang": 2.066, "bond_order": 0.53, "charge": -0.93, "hydrogen_bonds_accepted": 1, "angle_from_the_leaving_atom": 88}, {"atoms": "Sn6–O9", "group": "OH", "length_ang": 2.04, "bond_order": 0.58, "charge": -0.98, "hydrogen_bonds_accepted": 0, "angle_from_the_leaving_atom": 174}, {"atoms": "Sn6–O11", "group": "O(O)", "length_ang": 2.224, "bond_order": 0.34, "charge": -0.48, "hydrogen_bonds_accepted": 1, "angle_from_the_leaving_atom": 84}, {"atoms": "Sn6–O13", "group": "OH", "length_ang": 2.074, "bond_order": 0.49, "charge": -0.88, "hydrogen_bonds_accepted": 1, "angle_from_the_leaving_atom": 84}], "other_changing_bonds": [{"atoms": "O11–H30", "length_ang": 1.234, "bond_order": 0.39}, {"atoms": "O14–H30", "length_ang": 1.174, "bond_order": 0.45}]}, {"point": "intermediate 2", "what": "an intermediate with the bond whole, and a new group other than water on the metal", "molecules": "Sn₂CH₁₄O₁₀ + H₂O", "free_energy_at_25_C_kJ_per_mol": {"ωB97M-V": -46.3, "PBE0-D3(BJ)": -35.4, "r²SCAN-D4": -63.2, "LC-ωPBE-D3(BJ)": -39.7, "ωB97M-V in C-PCM": -47.9}, "energy_without_thermal_terms_by_ωB97M-V_kJ_per_mol": -123.4, "centre": "Sn6", "centre's_charge": 1.93, "centre's_neighbours": [{"atoms": "Sn6–O5", "group": "OH(Sn), which leaves", "length_ang": 2.213, "bond_order": 0.33, "charge": -0.84, "hydrogen_bonds_accepted": 0}, {"atoms": "Sn6–O8", "group": "OH", "length_ang": 2.026, "bond_order": 0.6, "charge": -0.97, "hydrogen_bonds_accepted": 0, "angle_from_the_leaving_atom": 88}, {"atoms": "Sn6–O9", "group": "OH₂", "length_ang": 2.215, "bond_order": 0.34, "charge": -0.74, "hydrogen_bonds_accepted": 0, "angle_from_the_leaving_atom": 86}, {"atoms": "Sn6–O10", "group": "O(O)", "length_ang": 2.118, "bond_order": 0.47, "charge": -0.55, "hydrogen_bonds_accepted": 1, "angle_from_the_leaving_atom": 87}, {"atoms": "Sn6–O13", "group": "OH", "length_ang": 2.033, "bond_order": 0.6, "charge": -0.97, "hydrogen_bonds_accepted": 0, "angle_from_the_leaving_atom": 175}, {"atoms": "Sn6–O14", "group": "OH", "length_ang": 2.038, "bond_order": 0.58, "charge": -0.97, "hydrogen_bonds_accepted": 0, "angle_from_the_leaving_atom": 84}]}, {"point": "saddle 3", "what": "Between the two ends of its descents, Sn6–O5 breaks.", "unstable_mode_per_cm": "66i", "that_mode_mostly_changes": ["O5–Sn6"], "free_energy_at_25_C_kJ_per_mol": {"ωB97M-V": -6.1, "PBE0-D3(BJ)": 2.0, "r²SCAN-D4": -23.7, "LC-ωPBE-D3(BJ)": 0.3, "ωB97M-V in C-PCM": -12.8}, "energy_without_thermal_terms_by_ωB97M-V_kJ_per_mol": -89.8, "centre": "Sn6", "centre's_charge": 1.95, "centre's_neighbours": [{"atoms": "Sn6–O5", "group": "OH(Sn), which leaves", "length_ang": 3.228, "bond_order": 0.04, "charge": -0.88, "hydrogen_bonds_accepted": 1}, {"atoms": "Sn6–O8", "group": "OH", "length_ang": 1.998, "bond_order": 0.67, "charge": -0.94, "hydrogen_bonds_accepted": 0, "angle_from_the_leaving_atom": 169}, {"atoms": "Sn6–O9", "group": "OH", "length_ang": 2.006, "bond_order": 0.63, "charge": -0.89, "hydrogen_bonds_accepted": 1, "angle_from_the_leaving_atom": 78}, {"atoms": "Sn6–O10", "group": "O(O)", "length_ang": 2.074, "bond_order": 0.53, "charge": -0.53, "hydrogen_bonds_accepted": 1, "angle_from_the_leaving_atom": 62}, {"atoms": "Sn6–O13", "group": "OH", "length_ang": 2.015, "bond_order": 0.65, "charge": -0.95, "hydrogen_bonds_accepted": 0, "angle_from_the_leaving_atom": 81}, {"atoms": "Sn6–O14", "group": "OH₂", "length_ang": 2.202, "bond_order": 0.35, "charge": -0.73, "hydrogen_bonds_accepted": 0, "angle_from_the_leaving_atom": 90}]}, {"point": "the products' complex", "molecules": "SnH₈O₇ + SnCH₈O₄", "free_energy_at_25_C_kJ_per_mol": {"ωB97M-V": -33.3, "PBE0-D3(BJ)": -19.6, "r²SCAN-D4": -48.8, "LC-ωPBE-D3(BJ)": -25.8, "ωB97M-V in C-PCM": -30.2}, "energy_without_thermal_terms_by_ωB97M-V_kJ_per_mol": -106.5, "centre": "Sn6", "centre's_charge": 1.94, "centre's_neighbours": [{"atoms": "Sn6–O5", "group": "OH₂(Sn), which leaves", "length_ang": 4.104, "bond_order": 0, "charge": -0.74, "hydrogen_bonds_accepted": 0}, {"atoms": "Sn6–O7", "group": "OH₂", "length_ang": 2.224, "bond_order": 0.32, "charge": -0.73, "hydrogen_bonds_accepted": 0}, {"atoms": "Sn6–O8", "group": "OH", "length_ang": 2.035, "bond_order": 0.59, "charge": -0.97, "hydrogen_bonds_accepted": 0}, {"atoms": "Sn6–O9", "group": "OH", "length_ang": 2.034, "bond_order": 0.59, "charge": -0.97, "hydrogen_bonds_accepted": 0}, {"atoms": "Sn6–O10", "group": "O(O)", "length_ang": 2.101, "bond_order": 0.48, "charge": -0.54, "hydrogen_bonds_accepted": 1}, {"atoms": "Sn6–O13", "group": "OH", "length_ang": 2.029, "bond_order": 0.59, "charge": -0.97, "hydrogen_bonds_accepted": 0}, {"atoms": "Sn6–O14", "group": "OH₂", "length_ang": 2.218, "bond_order": 0.32, "charge": -0.72, "hydrogen_bonds_accepted": 0}]}], "barrier": {"at_25_C_kJ_per_mol": {"ωB97M-V": 46.3, "PBE0-D3(BJ)": 43.5, "r²SCAN-D4": 43.6, "LC-ωPBE-D3(BJ)": 47.1, "ωB97M-V in C-PCM": 44.3}, "range_over_the_methods_kJ_per_mol": 3.6, "that_range_as_percent_of_ωB97M-V's_barrier": 8, "by_ωB97M-V_it_runs": "from the reactants' complex to saddle 3", "its_parts_by_ωB97M-V_kJ_per_mol": {"energy_in_a_vacuum": 26.3, "the_continuum": 16.8, "zero_point_energy": 0.5, "thermal_enthalpy": -2.5, "minus_T_times_entropy": 5.2}, "the_same_rise_by_the_structures'_B3LYP-D4_kJ_per_mol": 44.2}, "rates": [{"celsius": 25, "barrier_by_ωB97M-V_kJ_per_mol": 46.3, "log10_of_the_rate_per_second_with_1_mol_per_L_of_etchant": {"ωB97M-V": 4.7, "PBE0-D3(BJ)": 5.2, "r²SCAN-D4": 5.2, "LC-ωPBE-D3(BJ)": 4.5, "ωB97M-V in C-PCM": 5.0}}, {"celsius": 80, "barrier_by_ωB97M-V_kJ_per_mol": 47.2, "log10_of_the_rate_per_second_with_1_mol_per_L_of_etchant": {"ωB97M-V": 5.9, "PBE0-D3(BJ)": 6.3, "r²SCAN-D4": 6.3, "LC-ωPBE-D3(BJ)": 5.8, "ωB97M-V in C-PCM": 6.0}}], "net_reaction": {"about": "That bond's reaction with the neutral reagent, between separate molecules in the continuum with no explicit water, each at 1 mol/L but for water, which is pure. Against eight measured equilibria, ωB97M-V's net reactions are 28 kJ/mol (109%) too favourable for the four in which HF replaces a borate's OH, and 6 (47%) off on average for the rest.", "smiles": "OO + [CH3][Sn]([OH])([OH])[O][Sn]([OH])([OH])[OH] >> O[O][Sn]([OH])([OH])[OH] + [CH3][Sn]([OH])([OH])[OH]", "free_energy_at_25_C_kJ_per_mol": {"ωB97M-V": 13.8, "PBE0-D3(BJ)": 15.0, "r²SCAN-D4": 11.4, "LC-ωPBE-D3(BJ)": 16.1, "CCSD(T)": 18.4, "ωB97M-V in C-PCM": 18.3}, "energy_without_thermal_terms_by_ωB97M-V_kJ_per_mol": 34.2}, "other_saddles_or_held_points": {"about": "These are the structures' own B3LYP-D4 energies, with no thermal terms, above the reactants' complex. None is on the paths above.", "list": [{"between": ["the products' complex", "intermediate 1"], "is_a_saddle": false, "energy_kJ_per_mol": 66.7, "changing_bonds_ang": ["O–Sn 3.65"]}]}, "starts_in_the_search": 10287, "series": ["Sn(OH)–OSn(OH)₂CH₃, with OH or CH₃ on the centre, in which what changes is the number of CH₃ groups on the centre", "Sn(OH)₃–OSn(OH)₂CH₃ with each etchant"], "structures_ang": {"the separate cluster": ["C 1.131 -0.032 -2.903", "Sn -0.026 0.594 -1.240", "O 0.807 1.828 0.129", "O -1.703 1.560 -1.751", "O -0.680 -0.876 -0.050", "Sn -0.523 -1.006 1.907", "O 0.363 0.633 2.590", "O 0.402 -2.670 2.458", "O -2.261 -1.334 2.800", "H 0.543 -0.776 -3.456", "H 2.060 -0.470 -2.515", "H 1.336 0.851 -3.522", "H 1.737 2.027 -0.071", "H -2.238 1.785 -0.972", "H 0.610 1.175 1.798", "H 1.297 -2.720 2.083", "H -2.856 -0.569 2.715"], "the reactants' complex": ["C -1.757 -1.929 2.806", "Sn -0.998 -1.294 0.927", "O -2.513 0.416 0.866", "O -1.676 -1.431 -0.968", "O 0.321 0.316 0.813", "Sn 0.595 1.853 -0.745", "O 0.217 0.129 -2.119", "O -1.463 1.985 -0.858", "O 2.533 1.185 -0.672", "O 3.175 -1.328 -0.959", "O 1.975 -1.852 -1.568", "O 0.517 -2.618 0.455", "O 0.998 3.069 -2.319", "O 0.788 3.291 0.684", "H -1.112 -2.735 3.177", "H -2.785 -2.282 2.649", "H -1.741 -1.061 3.478", "H -2.180 1.110 0.189", "H -1.451 -2.299 -1.342", "H -1.733 2.905 -0.711", "H -2.589 0.881 1.716", "H 3.115 1.758 -1.195", "H -0.595 -0.385 -1.847", "H 1.447 -2.188 -0.771", "H 2.949 -0.350 -0.847", "H 0.945 -0.548 -2.027", "H 0.179 3.412 -2.710", "H 1.208 0.032 1.095", "H 0.986 -2.958 1.234", "H 0.642 2.915 1.566"], "saddle 1": ["C 1.761 -2.094 1.694", "Sn 0.021 -1.060 1.042", "O 0.169 -2.254 -0.999", "O -1.816 -0.904 0.202", "O 0.931 0.489 -0.126", "Sn 0.235 2.363 -0.884", "O 1.830 3.407 -0.241", "O 0.805 1.531 -2.660", "O -1.172 2.364 0.542", "O -0.850 -0.479 -2.834", "O -1.858 0.280 -2.125", "O -1.176 -2.785 2.213", "O -0.691 3.850 -1.910", "O -0.547 0.362 2.408", "H 1.839 -1.963 2.781", "H 1.652 -3.154 1.433", "H 2.624 -1.649 1.183", "H 1.076 -2.496 -1.245", "H -2.406 -0.419 0.801", "H 2.430 2.843 0.273", "H 0.639 2.152 -3.389", "H -0.963 1.725 1.265", "H -0.119 0.213 -2.888", "H -0.173 -1.683 -1.737", "H -2.116 -2.581 2.357", "H -1.867 -0.164 -1.219", "H -1.245 4.379 -1.315", "H -0.820 -3.014 3.088", "H 1.623 0.131 -0.705", "H 0.183 0.609 2.997"], "intermediate 1": ["C 1.972 -1.915 1.876", "Sn 0.580 -1.511 0.314", "O 1.681 -2.032 -1.326", "O -1.116 -1.428 -0.833", "O 0.903 0.588 0.006", "Sn -0.303 2.318 -0.349", "O -1.601 1.535 1.034", "O 0.799 2.457 -2.082", "O -1.525 3.822 -0.961", "O -0.952 0.820 -3.097", "O -1.516 0.877 -1.768", "O -0.284 -3.696 0.657", "O 0.818 3.440 0.911", "O -0.966 -0.801 1.879", "H 1.438 -2.372 2.720", "H 2.736 -2.599 1.481", "H 2.425 -0.961 2.176", "H 1.197 -1.868 -2.150", "H -1.906 -1.695 -0.337", "H -2.524 1.616 0.746", "H 0.720 3.346 -2.462", "H -2.098 4.117 -0.236", "H -0.162 1.428 -2.967", "H -0.600 -0.713 2.773", "H 0.366 -4.346 0.975", "H -1.379 -0.090 -1.406", "H 1.483 2.895 1.360", "H -0.686 -4.092 -0.135", "H 1.776 0.724 -0.400", "H -1.278 0.132 1.600"], "saddle 2": ["C 0.742 -0.155 -3.222", "Sn 0.761 -1.002 -1.259", "O 1.997 -2.628 -1.408", "O 2.356 0.181 -0.332", "O -0.577 0.489 -0.443", "Sn -0.770 1.611 1.393", "O -1.235 3.278 0.330", "O -2.719 0.942 1.531", "O -0.874 2.514 3.219", "O -1.523 -0.948 2.911", "O -0.324 -0.336 2.371", "O -1.098 -2.288 -1.747", "O 1.291 1.801 1.256", "O 0.357 -1.849 0.628", "H -0.262 0.241 -3.426", "H 1.001 -0.946 -3.939", "H 1.487 0.651 -3.248", "H 2.383 -2.679 -2.296", "H 1.979 0.854 0.378", "H -0.429 3.704 0.001", "H -3.032 0.628 0.669", "H -1.558 -2.622 -0.958", "H -2.229 -0.411 2.448", "H 1.067 -2.441 0.923", "H -0.797 1.857 3.928", "H 3.033 -0.359 0.109", "H 1.702 1.909 2.127", "H -1.779 -1.850 -2.287", "H -0.999 0.987 -1.161", "H 0.049 -1.130 1.504"], "intermediate 2": ["C -3.219 -2.000 0.315", "Sn -1.208 -1.353 0.113", "O -0.621 -1.817 -1.813", "O 0.525 -2.175 0.721", "O -0.784 0.627 -0.309", "Sn 0.989 1.652 -1.149", "O -1.245 -0.600 2.300", "O -0.180 2.252 -2.691", "O 1.346 -0.233 -2.256", "O 2.123 0.714 0.374", "O 2.605 -0.616 0.069", "O 0.971 0.692 2.786", "O 2.603 2.487 -2.060", "O 0.549 3.073 0.244", "H -3.235 -2.815 1.051", "H -3.565 -2.345 -0.667", "H -3.807 -1.143 0.669", "H 0.552 -0.879 -2.192", "H 0.545 -2.299 1.684", "H -1.351 -1.730 -2.446", "H -1.105 2.017 -2.520", "H 2.049 -0.666 -1.720", "H -0.409 -0.082 2.542", "H 1.850 -1.205 0.364", "H 1.436 0.696 1.903", "H -2.003 -0.036 2.525", "H 3.389 2.399 -1.500", "H 1.557 0.207 3.387", "H -1.146 1.227 0.366", "H 0.786 3.952 -0.091"], "saddle 3": ["C -2.879 -2.561 0.299", "Sn -1.159 -1.343 0.554", "O -1.104 -1.068 -1.772", "O 0.721 -2.016 0.142", "O -1.192 0.672 0.404", "Sn 1.651 1.629 -0.789", "O -0.719 -1.330 2.572", "O 3.274 2.105 -1.853", "O 2.138 1.140 1.094", "O 0.101 1.261 -2.118", "O -1.061 2.059 -1.802", "O 0.071 1.283 2.923", "O 0.949 3.419 -0.188", "O 2.145 -0.462 -1.269", "H -2.605 -3.397 -0.359", "H -3.663 -1.948 -0.164", "H -3.195 -2.925 1.285", "H -0.705 -1.819 -2.240", "H 1.193 -2.238 0.961", "H -0.560 -0.263 -2.008", "H 3.354 3.069 -1.941", "H 2.559 0.267 1.153", "H 2.055 -0.706 -2.206", "H -1.347 1.622 -0.947", "H -0.186 0.332 2.979", "H -1.475 -1.625 3.103", "H 0.134 3.616 -0.679", "H 0.863 1.275 2.337", "H -0.932 1.084 1.255", "H 1.576 -1.132 -0.723"], "the products' complex": ["C -3.256 -0.664 -2.546", "Sn -2.184 0.090 -0.870", "O -1.405 -1.025 0.658", "O -1.043 1.765 -0.840", "O -0.233 -0.616 -1.931", "Sn 2.365 0.238 1.130", "O 1.479 1.652 -0.341", "O 2.841 -1.193 2.496", "O 4.078 0.401 0.046", "O 1.585 -1.211 -0.177", "O 0.948 -2.333 0.473", "O -3.588 0.879 0.401", "O 2.725 1.849 2.309", "O 0.318 0.445 1.959", "H -2.860 -0.177 -3.447", "H -4.319 -0.431 -2.405", "H -3.092 -1.749 -2.591", "H 0.013 -2.011 0.560", "H -1.464 2.448 -0.293", "H -0.357 -1.438 -2.431", "H 3.240 -0.769 3.272", "H 4.281 -0.436 -0.400", "H 1.910 1.596 -1.209", "H -0.388 -0.124 1.509", "H -4.441 0.989 -0.048", "H 0.472 1.661 -0.515", "H 3.678 2.030 2.337", "H -2.099 -1.320 1.270", "H 0.526 -0.799 -1.286", "H 0.271 0.252 2.910"]}, "run_times": ["search by a learned potential (OrbMol-v2) plus a model of solvation (30 atoms): 752 s on 32 vCPUs (Intel Xeon).", "convergence of saddles, with the descents to their ends, by B3LYP-D4 in C-PCM water, in PySCF, 8 runs (30 atoms): 431 to 2,473 s each on 16 vCPUs (AMD EPYC, Intel Xeon).", "relaxation of the lowest candidates by B3LYP-D4 in C-PCM water, in PySCF, 9 runs (30 atoms): 182 to 1,019 s each on 16 vCPUs (AMD EPYC, Intel Xeon).", "search by a learned potential (OrbMol-v2) plus a model of solvation, 8 runs (11 to 30 atoms): 76 to 1,881 s each on 16 vCPUs (AMD EPYC, Intel Xeon).", "vibrations by B3LYP-D4 in C-PCM water, in PySCF, 12 runs (30 atoms): 906 to 1,974 s each on 32 vCPUs (AMD EPYC, Intel Xeon).", "def2-TZVPD single points in PySCF, in four functionals in SMD water, and in ωB97M-V also in C-PCM and a vacuum, 17 runs (30 atoms): 970 to 2,231 s each on 8 vCPUs (AMD EPYC, Intel Xeon).", "relaxed scan of a bond by B3LYP-D4 in C-PCM water, in PySCF (30 atoms): 1,448 s on 16 vCPUs (AMD EPYC).", "relaxation of the lowest candidates by B3LYP-D4 in C-PCM water, in PySCF (17 atoms): 384 s on 8 vCPUs (AMD EPYC).", "vibrations by B3LYP-D4 in C-PCM water, in PySCF (17 atoms): 332 s on 16 vCPUs (AMD EPYC).", "relaxation of the lowest candidates by B3LYP-D4 in C-PCM water, in PySCF, 4 runs (4 to 13 atoms): 19 to 162 s each on 4 vCPUs (AMD EPYC).", "vibrations by B3LYP-D4 in C-PCM water, in PySCF, 4 runs (4 to 13 atoms): 13 to 184 s each on 4 vCPUs (AMD EPYC, Intel Xeon).", "search by a learned potential (OrbMol-v2) plus a model of solvation, 2 runs (4 to 10 atoms): 60 to 230 s each on 4 vCPUs (AMD EPYC).", "def2-TZVPD single points in PySCF, in four functionals in SMD water, and in ωB97M-V also in C-PCM and a vacuum, 5 runs (4 to 17 atoms): 22 to 413 s each on 4 vCPUs (AMD EPYC, Intel Xeon)."]}